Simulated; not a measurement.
{"formula": "FeMoSbO6", "space_group": "P4_2nm", "property": "Bader charges", "method": {"name": "r²SCAN+U (U = 2.5 eV on Fe and 2.7 eV on Mo), with Bader's analysis of the density", "program": "our DFT code", "known_error": "In our tests on over 100 crystals, our DFT code's and VASP's mean charges of an element differed by 0.01 e in the median, and by about 0.3 e at most, in perchlorates, where our DFT code's match a calculation with all the electrons."}, "notes": ["A Bader charge is not an oxidation state: in a salt it's usually smaller, and in an alloy it also counts how the atoms share the space.", "Our own script averages the atoms' charges, and gives any maximum of the density on a bond between two like atoms of a non-metal or metalloid to those atoms.", "The values leave out spin–orbit coupling.", "The remaining notes are on the crystal's structure and ground state.", "The gap in r²SCAN+U may be too narrow, but a U on Mo or W can also open a gap in a crystal that is really a metal.", "r²SCAN+U can choose the wrong magnetic order, or give one to a crystal that really has none."], "structure": {"cell": {"a": 4.633, "c": 9.487}, "sites": [["Fe", "2a", 0, 0, 0], ["Mo", "2a", 0, 0, 0.3345], ["Sb", "2a", 0, 0, 0.6648], ["O", "4c", 0.1896, 0.1896, 0.4976], ["O", "4c", 0.2015, 0.2015, 0.1728], ["O", "4c", 0.2082, 0.2082, 0.821]], "relaxed_in": "r²SCAN+U (U = 2.5 eV on Fe and 2.7 eV on Mo)", "starting_structure": "a calculated one from the Alexandria database"}, "values": {"mean_charges_e": {"Fe": 1.55, "Mo": 2.7, "Sb": 3.07, "O": -1.22}, "mean_basin_volumes_Å3": {"Fe": 9.2, "Mo": 9.5, "Sb": 9.1, "O": 12.3}}, "ground_state": {"method": "r²SCAN+U", "program": "our DFT code", "energy_above_hull_meV_per_atom": 34, "magnetic_order": "antiferromagnetic"}, "run_times": {"this_property": ["Our DFT code, r²SCAN+U single point with Bader charges (36 atoms, 100 k-points, spin-polarised): 45 s on 16 vCPUs (AMD EPYC)."]}}